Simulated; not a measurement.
{"formula": "Y2SiO5", "space_group": "C2/c", "property": "relaxed structure and ground state", "method": {"name": "BLYP", "program": "dft", "in_general": "The crystal is relaxed with density functional theory in a plane-wave PAW code, using BLYP, a GGA functional, with spin. DFT starts from a learned potential's guess (PET-MAD or PET-OMat) where that lies near the starting structure, and from the starting structure too where the guess goes far. A few collinear magnetic orders are tried wherever a moment survives, and the relaxation keeps the starting symmetry unless such an order lowers it. All this is at 0 K, for perfectly ordered crystals, without zero-point energy, spin–orbit coupling, a Hubbard U or long-range dispersion forces."}, "structure": {"cell": {"a": 14.589, "b": 6.884, "c": 10.66, "beta": 121.89}, "sites": [["Y", "8f", 0.0394, 0.2446, 0.4736], ["Y", "8f", 0.1439, 0.1127, 0.8405], ["Si", "8f", 0.1816, 0.4096, 0.3048], ["O", "8f", 0.0153, 0.0916, 0.8938], ["O", "8f", 0.0906, 0.4829, 0.1365], ["O", "8f", 0.124, 0.2196, 0.3322], ["O", "8f", 0.2038, 0.1486, 0.6794], ["O", "8f", 0.2022, 0.4224, 0.9266]], "relaxed_in": "BLYP", "starting_structure": "a measured one from the Crystallography Open Database", "before_relaxation": {"space_group": "C2/c", "cell": {"a": 14.402, "b": 6.721, "c": 10.41, "beta": 122.2}, "sites": [["Y", "8f", 0.037, 0.243, 0.466], ["Y", "8f", 0.141, 0.122, 0.835], ["Si", "8f", 0.181, 0.407, 0.308], ["O", "8f", 0.015, 0.102, 0.897], ["O", "8f", 0.089, 0.498, 0.143], ["O", "8f", 0.118, 0.213, 0.318], ["O", "8f", 0.202, 0.157, 0.67], ["O", "8f", 0.203, 0.429, 0.94]]}}, "values": {"volume_Å3_per_atom": 14.2, "density_g_per_cm3": 4.18, "formation_energy_eV_per_atom": -3.51, "band_gap_eV": 4.79, "least_direct_gap_eV": 4.79, "magnetic_order": "none"}, "measured": ["Measured at an unlisted temperature: a = 14.402 Å, b = 6.721 Å, c = 10.410 Å and β = 122.20° (Kristallografiya 15, 926, 1970; COD 1542007). The relaxed volume is 6.6% larger. In the measured cell, the relaxed fractional coordinates put every atom within 0.15 Å of its measured place."], "notes_on_the_results": {"notes": ["Relaxed Y₂SiO₅: space group C2/c, 32 atoms in the primitive cell, 14.20 Å³ per atom, 4.18 g/cm³", "Neighbours: Y1 has 7 O (6 at 2.22 to 2.43 and 1 at 2.85 Å). Y2 has 6 O at 2.23 to 2.35 Å. Si has 4 O (2 at 1.64, 1 at 1.65 and 1 at 1.66 Å) [SiO₄ tetrahedron, angles 104 to 112°]. O1 has 4 Y at 2.22 to 2.43 Å. O2, O4 and O5 have 1 Si at 1.64 to 1.65 Å and 2 Y at 2.30 to 2.39 Å. O3 has 1 Si at 1.66 Å and 3 Y (1 at 2.30, 1 at 2.41 and 1 at 2.85 Å). The shortest Y–Si distance is 3.22 Å and Y–Y 3.48 Å.", "Formation energy: −3.510 eV per atom, from hcp Y (space group P6_3/mmc), Si (space group Fd-3m) and O₂ molecules.", "Magnetism: no moments survive from a start with parallel spins.", "Band gap (BLYP): 4.79 eV, direct, at Γ."]}, "run_times": {"this_calculation": ["The learned potential PET-MAD, first guess at the structure, which DFT may not use (32 atoms): 14 s on 4 vCPUs (Intel Xeon).", "BLYP single point (32 atoms, 30 k-points, spin-polarised): 50 s on 4 vCPUs (Intel Xeon).", "BLYP single point (32 atoms, 100 k-points): 7 s on 16 vCPUs (AMD EPYC).", "BLYP relaxation (32 atoms, 30 k-points, 11 steps): 39 s on 16 vCPUs (AMD EPYC).", "BLYP single point with band energies (32 atoms, 24 k-points, bands at 65 k-points): 9 s on 16 vCPUs (AMD EPYC).", "BLYP single point with band energies (32 atoms, 24 k-points, bands at 5 k-points): 10 s on 4 vCPUs (AMD EPYC).", "Together these used 20 vCPU-minutes."]}}